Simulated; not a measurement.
{"formula": "Ca3Zn3Te2O12", "space_group": "Ia-3d", "property": "vacancy", "of": {"defect": "Te vacancy", "charge": 0}, "method": {"name": "r²SCAN supercell, relaxed in a fixed cell", "program": "dft", "known_error": "In 25 pure metals the vacancy's energy was 0.3 eV from the measured one on average and up to 1.1 eV off, and five vacancies other than O's in compounds with a gap were 0.2 to 1.1 eV too low; no alloy or metallic compound was checked, and of magnetic compounds only two oxides, whose O vacancies were 0.3 and 0.9 eV too high."}, "notes": ["It is in a supercell of 80 atoms that repeats every 10.9 Å.", "In the compound the chemical potential of Te is at most its element's, and wherever it is lower, the vacancy costs less by as much.", "Only the neutral defect was calculated, though in a crystal with a gap a charged one may cost less.", "The values leave out spin–orbit coupling.", "The remaining notes are on the crystal's structure and ground state.", "The gap in r²SCAN is typically 20 to 30% too narrow, by our tests."], "caution": "Some of these results are doubtful; see the notes after them.", "values": {"formation_energy_with_its_atom_put_in_its_element_eV": 12.16, "the_same_with_no_atom_moved_eV": 14.7, "element_as": "trigonal Te (space group P3_121)", "change_of_net_moment_muB": 2.0}, "structure": {"cell": {"a": 12.575}, "sites": [["Ca", "24c", 0.125, 0, 0.25], ["Zn", "24d", 0.375, 0, 0.25], ["Te", "16a", 0, 0, 0], ["O", "96h", 0.0268, 0.0499, 0.6429]], "relaxed_in": "r²SCAN", "starting_structure": "a measured one from the Crystallography Open Database"}, "ground_state": {"method": "r²SCAN", "program": "dft", "energy_above_hull_meV_per_atom": 0, "magnetic_order": "none"}, "notes_on_the_results": {"notes": ["Those differ slightly, which adds to the error of any difference between the runs, and can by itself fail a check.", "Relaxing moves the nearest atoms: 6 O by between 1.13 Å inwards and 0.30 Å outwards. That counts only the distance from the site, and the whole move is up to 2.08 Å. The distances that shorten by 0.4 Å or more, to under 3.6 Å, are 2 O–O from 2.84 to 1.44 Å, 1 Ca–O from 3.99 to 2.92 Å, 2 Ca–O from 5.10 to 3.25 Å, 1 Zn–Zn from 3.85 to 3.37 Å, 1 O–Zn from 3.46 to 2.97 Å, 1 O–Zn from 3.79 to 3.10 Å and 3 more, which may include new bonds.", "The crystal's gap in r²SCAN is 3.03 eV, and the vacancy leaves 4.0 electrons in it, about 0.8 eV above the valence band (from 0.5 to 1.1 eV in this cell), and 2.0 empty states in it, about 1.8 eV above the valence band. Further filled levels lie up to about 0.3 eV above the valence band.", "A learned potential (PET-OMat) gave DFT its first guess. It also pushed the atoms around this vacancy to look for other minima, and the lowest that it reached in that way led DFT to a higher form. Six further starting structures for DFT had a new bond or two between the vacancy's anions, or one anion moved into the empty site. One of the second kind gave the lowest form. Also relaxed: the same site from a pushed guess, 0.06 eV higher (its largest move is O's 2.08 Å, its shortest new contact is O–O at 1.40 Å and its highest filled level lies about 1.2 eV above the valence band); the same site from a starting structure with bonded anions, 0.10 eV higher (its largest move is O's 2.02 Å, its shortest new contact is O–O at 1.45 Å and its highest filled level lies about 1.1 eV above the valence band); the same site from a starting structure with bonded anions, 0.63 eV higher (its largest move is O's 1.84 Å, its shortest new contact is O–O at 1.35 Å and its highest filled level lies about 1.6 eV above the valence band); the same site from a starting structure with bonded anions, 0.83 eV higher; the same site from the undistorted crystal, 1.54 eV higher; the same site from a starting structure with bonded anions, 1.56 eV higher."]}, "run_times": {"this_property": ["The learned potential PET-OMat, relaxations of a supercell with a vacancy (79 atoms, 1 defect position): 94 s on 16 vCPUs (AMD EPYC).", "r²SCAN relaxation in a fixed cell, 16 runs (2×2×2 k-mesh): from 20 s (79 atoms, 7 steps) to 1.9 min (79 atoms, spin-polarised, 7 steps) on 16 vCPUs (AMD EPYC), summing to 18 min.", "r²SCAN single point, 27 runs: from 11 s (80 atoms, 3×3×3 k-mesh) to 2.8 min (79 atoms, 3×3×3 k-mesh, spin-polarised) on 16 vCPUs (AMD EPYC), summing to 25 min.", "r²SCAN single point, 3 runs (79 atoms, 2×2×2 k-mesh, spin-polarised): 2.8 to 3.6 min each on 16 vCPUs (AMD EPYC), summing to 9.4 min.", "Together these used 14 vCPU-hours.", "Its runs, timed or not, include those on the perfect crystal, but not any shared ones behind its element's energy."]}}